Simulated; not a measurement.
{"formula": "Ca2PdZn4Si3", "space_group": "P-4m2", "property": "plasma frequency and Fermi velocity", "method": {"name": "r²SCAN", "program": "The DFT code and BoltzTraP2 26.3.1", "known_error": "In our tests on 28 metals, its plasma frequencies missed the measured ones by 13% in the median and were mostly too high, most of all in the magnets Fe and FeSn, at 1.7 and 2.6 times the measured."}, "notes": ["BoltzTraP2 interpolated the bands from 288 irreducible k-points. The sums over the Fermi surface are at 300 K, without spin–orbit coupling. The plasma frequency is Drude's, unscreened. All electrons are taken to have one mean free path λ, which isn't calculated. Correlations that make electrons heavier are left out."], "values": {"plasma_frequency_eV": 4.25, "rms_fermi_velocity_1e5_m_per_s": 6.44, "resistivity_times_mean_free_path_1e-16_ohm_m2": 19.3, "lowest_plasma_frequency_eV": 2.92, "highest_plasma_frequency_eV": 4.77, "resistivity_times_mean_free_path_along_best_axis_1e-16_ohm_m2": 15.3, "resistivity_times_mean_free_path_along_worst_axis_1e-16_ohm_m2": 39.9}, "structure": {"cell": {"a": 4.08, "c": 10.662}, "sites": [["Ca", "2g", 0, 0.5, 0.2492], ["Pd", "1a", 0, 0, 0], ["Zn", "1c", 0.5, 0.5, 0.5], ["Zn", "1d", 0, 0, 0.5], ["Zn", "2g", 0, 0.5, 0.8615], ["Si", "1b", 0.5, 0.5, 0], ["Si", "2g", 0, 0.5, 0.6371]], "relaxed_in": "r²SCAN", "starting_structure": "a calculated one from the Alexandria database"}, "ground_state": {"method": "r²SCAN", "program": "dft", "energy_above_hull_meV_per_atom": 81, "magnetic_order": "none"}, "notes_on_the_results": {"notes": ["The plasma frequency is 4.77 eV in the ab plane and 2.92 along c, with a root mean square of 4.25. On their own k-mesh, these sums have 0.30 states per eV and atom at the Fermi level.", "The resistivity times λ is 15.3 × 10⁻¹⁶ Ω m² in the ab plane and 39.9 along c, with a harmonic mean of 19.3."]}, "run_times": {"this_property": ["r²SCAN single point with band energies (10 atoms, 256 k-points, bands at 50 k-points): 45 s on 4 vCPUs (Intel Xeon).", "r²SCAN single point with band energies, 4 runs (10 atoms, 256 k-points): from 19 s to 29 s (both of those: bands at 320 k-points) on 16 vCPUs (Intel Xeon), summing to 98 s.", "BoltzTraP2, band interpolation and Boltzmann transport, 3 runs (10 atoms, 5 bands): from 5 s (126 irreducible k-points) to 7 s (288 irreducible k-points) on 4 vCPUs (AMD EPYC), summing to 18 s.", "Together these used 30 vCPU-minutes."]}}